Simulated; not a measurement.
{"what": "The passage of one Ti atom through monolayer h-BN with a single B vacancy, at 4% biaxial tension.", "series": ["Metals through monolayer h-BN with a single B vacancy, at 4% biaxial tension (the metal changes)", "Ti through monolayer h-BN with a single B vacancy, under biaxial tension (the strain changes)"], "method": "Plane-wave PAW DFT in our DFT code, with a smooth cutoff about 510 eV, Gaussian smearing of 0.01 eV, a dipole correction and a search for lower electronic states at each minimum and top. Structures, and every value that names no other method, are from r²SCAN+rVV10 on Γ alone, at its own lattice constant. The values of HSE06+rVV10, rev-vdW-DF2, RPBE are single points at those structures, and not their own minima or saddles. HSE06's rVV10 has our DFT code's own fitted damping. RPBE has no dispersion. The periodic cell is neutral, with one guest, and the sheet free-standing, with no substrate, metal film or field. Energies are static, with no zero-point or thermal terms, and with collinear spin and no spin–orbit coupling.", "search": "The learned potential PET-MAD-S 1.6 proposed the structures: it dropped the atom on up to ten spots of each face (or of one, where they're alike) and put it at 16 random places in the sheet, all within 2.3 Å of the defect's middle, and relaxed 1 way through, of which 1 had its minima relaxed in DFT. The minima and tops given here were then relaxed in r²SCAN+rVV10, with every atom free and the cell fixed, the tops by a climbing elastic band. The atom was also dropped into the widest channel in r²SCAN+rVV10 itself. The path is the lowest over all those hops, which may be joined through copies by symmetry. Hops that looked far lower than the highest weren't climbed. No path was tried on which the atom stays behind in place of one of the sheet's, so a lower route may exist.", "lab_check": "The barriers are unchecked, as we found no measured one for a metal's passage through a known opening. Against related measurements, mostly on supported sheets or bulk crystals, r²SCAN+rVV10 missed two of our marks. Taking a top under the free atom's energy plus 0.3 eV as passable, it gave 4 of 5 reported outcomes (3 of them inferred with DFT's help), but not the only one that was blocked, Au at bilayer silica. For K on graphene it gave a binding 46% (0.46 eV) stronger, and a height just over 7% lower, than those on graphite, against marks of 25% and 7%. It met our marks on 6 bond lengths in graphene's holes (1.2% off on average; 4 are EXAFS fits of N-doped carbon powders) and on adatoms' sites and magnetism (5 of 6 right, but not Co's site).", "known_errors": "The search can miss a lower path or minimum. A second one, with other random starts and twice the effort, moved 5 of 58 random cases' barriers by over 0.1 eV: one down by 0.4 eV (53%), and four up by 8 to 14%. Another learned potential led DFT to a barrier over 0.1 eV lower in 2 of 27 (by 4 to 5%), and to such a deeper minimum in 1 of 28 (by 7% of its binding). Cells about twice as large moved 10 barriers by 0.05 eV on average (1.5% of their mean, but 45% of the smallest), and their binding energies by up to 7%, though the cases that depend most on the k-mesh weren't among them. In 4 cases VASP, on the same structures, differed by up to 0.02 eV in the barrier (at most 8%) and up to 0.13 eV in the binding energy (29% of that one).", "definitions": "A minimum counts if the guest has pulled none of the sheet's atoms from its place and lies within 3.1 Å of the defect's axis, or else only where no other was found. A landing is the lowest such one that an atom dropped from that side relaxed into, which can lie within the sheet, or at which the proposed paths stopped at over 0.5 Å from the middle on that side, if the way from there has the same top. A barrier is the path's top over that landing, so it leaves out the energy to get away again afterwards. The binding energy is the free atom's and the empty sheet's, less that of the deepest minimum that counts, which needn't lie on the path. A height is over the sheet's middle plane, as that lies about the atom. The solid metal is hcp Ti.", "empty_sheet": {"cell": "N36B35", "unstrained_lattice_constant_A": 2.499, "faces_are_alike": true, "widest_straight_channel_radius_to_the_nuclei_A": 1.78, "buckling_A": 0.0, "cell_moment_muB": {"r²SCAN+rVV10": 1.0, "HSE06+rVV10": 1.0, "rev-vdW-DF2": 1.0, "RPBE": 1.0}, "highest_filled_and_lowest_empty_level_from_the_upper_vacuum_eV": {"r²SCAN+rVV10": [-6.18, -4.76], "HSE06+rVV10": [-6.73, -4.4]}, "about": "This is the lowest form that was found from starts near the plain cut. One whose atoms have hopped to other sites could be lower.", "largest_move_as_the_opening_relaxed_A": 0.3}, "free_atom_moment_muB": {"r²SCAN+rVV10": 4.0, "HSE06+rVV10": 2.0, "rev-vdW-DF2": 3.47, "RPBE": 3.67}, "outcome": "In r²SCAN+rVV10 the opening holds the atom 10.8 eV more tightly than the perfect sheet does, so getting away costs more than passing.", "energies": {"barrier_from_above_eV": {"r²SCAN+rVV10": 0.59, "HSE06+rVV10": 0.49, "rev-vdW-DF2": 0.65, "RPBE": 0.76}, "binding_energy_eV": {"r²SCAN+rVV10": 11.81, "HSE06+rVV10": 11.92, "rev-vdW-DF2": 12.23, "RPBE": 11.28}, "top_over_the_free_atom_eV": {"r²SCAN+rVV10": -11.22, "HSE06+rVV10": -11.43, "rev-vdW-DF2": -11.58, "RPBE": -10.52}, "deepest_minimum_over_the_solid_metal_eV": {"r²SCAN+rVV10": -6.93}, "top_over_the_solid_metal_eV": {"r²SCAN+rVV10": -6.35}, "deepest_minimum_over_an_adatom_on_the_perfect_sheet_eV": {"r²SCAN+rVV10": -10.76, "HSE06+rVV10": -11.02, "rev-vdW-DF2": -11.11, "RPBE": -10.69}, "top_over_an_adatom_on_the_perfect_sheet_eV": {"r²SCAN+rVV10": -10.17, "HSE06+rVV10": -10.53, "rev-vdW-DF2": -10.46, "RPBE": -9.93}}, "agreement": {"barrier_from_above": "The 4 functionals span 0.27 eV (46% of r²SCAN+rVV10's value), and agree on the sign.", "binding_energy": "The 4 functionals span 0.95 eV (8% of r²SCAN+rVV10's value), and agree on the sign.", "top_over_the_free_atom": "The 4 functionals span 1.06 eV (9% of r²SCAN+rVV10's value), and agree on the sign."}, "rates": {"about": "log₁₀ of the passages a second of an atom at the upper landing, by Arrhenius's law with an assumed, and not calculated, attempt frequency of 10¹³ per second. It leaves out getting away on the far side, and the atom's leaving by easier ways.", "at_100_C": {"r²SCAN+rVV10": 5.0, "HSE06+rVV10": 6.4, "rev-vdW-DF2": 4.2, "RPBE": 2.7, "spread_in_decades": 3.6}, "at_400_C": {"r²SCAN+rVV10": 8.6, "HSE06+rVV10": 9.3, "rev-vdW-DF2": 8.1, "RPBE": 7.3, "spread_in_decades": 2.0}}, "landing_from_above": {"height_A": 0.78, "nearest_neighbours_A": {"N": [1.87, 1.87, 1.87]}, "guest_hirshfeld_moment_muB": 0.94, "guest_bader_charge_e": 1.62, "largest_move_of_a_sheet_atom_A": 0.14, "cell_moment_muB": {"r²SCAN+rVV10": 1.0, "HSE06+rVV10": 1.0, "rev-vdW-DF2": 1.0, "RPBE": 1.0}, "highest_filled_and_lowest_empty_level_from_the_upper_vacuum_eV": {"r²SCAN+rVV10": [-3.95, -2.32], "HSE06+rVV10": [-4.66, -1.62]}}, "top_of_the_path": {"height_A": 0.0, "nearest_neighbours_A": {"N": [1.83, 1.83, 1.83]}, "guest_hirshfeld_moment_muB": 0.91, "guest_bader_charge_e": 1.68, "largest_move_of_a_sheet_atom_A": 0.09, "cell_moment_muB": {"r²SCAN+rVV10": 1.0, "HSE06+rVV10": 1.0, "rev-vdW-DF2": 1.0, "RPBE": 1.0}, "highest_filled_and_lowest_empty_level_from_the_upper_vacuum_eV": {"r²SCAN+rVV10": [-4.1, -2.06], "HSE06+rVV10": [-4.81, -1.71]}, "energy_of_bending_the_sheet_alone_eV": 0.51}, "path": {"about": "From above to below, in r²SCAN+rVV10. Energies count from the landing from above, and the images' include the smearing's entropy.", "steps": [{"minimum_eV": 0.0, "height_A": 0.78, "nearest_neighbours_A": {"N": [1.87, 1.87, 1.87]}}, {"hop": "climbed", "top_eV": 0.59, "images_height_A": [0.78, 0.55, 0.0, -0.55, -0.78], "images_eV": [0.0, 0.12, 0.59, 0.11, 0.0], "images_cell_moment_muB": [1.0, 1.0, 1.0, 1.0, 1.0]}, {"minimum_eV": 0.0, "height_A": -0.78, "nearest_neighbours_A": {"N": [1.87, 1.87, 1.87]}}], "crosses_this_far_from_the_axis_A": 0.0}, "structures": {"about": "Cartesian positions in Å, from r²SCAN+rVV10, of the guest and of 24 of the sheet's atoms about its way.", "cell": [[15.596, 0.0, 0.0], [-7.798, 13.507, 0.0], [0.0, 0.0, 14.0]], "empty": ["N 1.55 -0.91 0.00", "B -1.35 2.31 0.00", "N -0.01 1.80 0.00", "N -1.32 3.81 0.00", "B 1.33 -2.32 0.00", "N 2.64 -3.05 0.00", "B 2.66 0.01 0.00", "N 3.95 -0.76 0.00", "B 1.34 2.30 0.00", "N 2.62 1.51 0.00", "B 0.00 4.53 0.00", "N 1.31 3.80 0.00", "B 3.93 -2.27 0.00", "B 3.91 2.26 0.00", "N -3.95 -0.76 0.00", "B -3.92 -2.26 0.00", "N -2.63 -3.04 0.00", "B -2.66 0.02 0.00", "N -1.54 -0.89 0.00", "B -3.92 2.26 0.00", "N -2.62 1.52 0.00", "B 0.00 -4.52 0.00", "B -1.32 -2.31 0.00", "N 0.00 -3.03 0.00"], "landing_from_above": ["Ti 0.00 0.00 0.84", "N 1.50 -0.87 0.12", "B -1.32 2.34 0.04", "N 0.00 1.73 0.12", "N -1.32 3.82 -0.01", "B 1.37 -2.32 0.04", "N 2.64 -3.06 -0.01", "B 2.69 -0.02 0.04", "N 3.97 -0.76 -0.01", "B 1.32 2.34 0.04", "N 2.61 1.51 0.04", "B 0.00 4.54 -0.01", "N 1.32 3.82 -0.01", "B 3.93 -2.27 -0.01", "B 3.91 2.26 0.01", "N -3.97 -0.76 -0.01", "B -3.93 -2.27 -0.01", "N -2.64 -3.06 -0.01", "B -2.69 -0.02 0.04", "N -1.50 -0.87 0.12", "B -3.91 2.26 0.01", "N -2.61 1.51 0.04", "B 0.00 -4.52 0.01", "B -1.37 -2.32 0.04", "N 0.00 -3.02 0.04"], "top_of_the_path": ["Ti 0.00 0.00 0.00", "N 1.59 -0.92 0.00", "B -1.34 2.38 0.00", "N 0.00 1.83 0.00", "N -1.34 3.85 0.00", "B 1.40 -2.35 0.00", "N 2.67 -3.08 0.00", "B 2.73 -0.03 0.00", "N 4.00 -0.77 0.00", "B 1.34 2.38 0.00", "N 2.62 1.51 0.00", "B 0.00 4.56 0.00", "N 1.34 3.85 0.00", "B 3.95 -2.28 0.00", "B 3.91 2.26 0.00", "N -4.00 -0.77 0.00", "B -3.95 -2.28 0.00", "N -2.67 -3.08 0.00", "B -2.73 -0.03 0.00", "N -1.59 -0.92 0.00", "B -3.91 2.26 0.00", "N -2.62 1.51 0.00", "B 0.00 -4.52 0.00", "B -1.40 -2.35 0.00", "N 0.00 -3.03 0.00"]}, "run_times": ["relaxation with r²SCAN+rVV10 in our DFT code (2 atoms): 4 s on 8 vCPUs (AMD EPYC).", "starting structures, relaxed by the learned potential PET-MAD-S 1.6 (71 atoms): 55 s on 4 vCPUs (AMD EPYC).", "r²SCAN+rVV10 relaxations in our DFT code, with searches for lower electronic states, 17 runs (71 to 72 atoms): 129 to 302 s each on 16 vCPUs (AMD EPYC, AMD EPYC 9755, Intel Xeon).", "a search for resting places and paths, by the learned potential PET-MAD-S 1.6 (72 atoms): 94 s on 8 vCPUs (Intel Xeon).", "r²SCAN+rVV10 climbing elastic band in our DFT code, with a search for lower electronic states at its top (72 atoms): 826 s on 16 vCPUs (Intel Xeon).", "single points in our DFT code, with searches for lower electronic states, by r²SCAN+rVV10, rev-vdW-DF2, RPBE, 4 runs (1 to 72 atoms): 97 to 505 s each on 16 vCPUs (AMD EPYC, Intel Xeon).", "HSE06+rVV10 single point in our DFT code, started from r²SCAN+rVV10's, with searches for lower electronic states, 3 runs (1 to 72 atoms): 19 to 20 s each on one H100.", "single points in our DFT code, with searches for lower electronic states, by r²SCAN+rVV10 (71 atoms): 49 s on 16 vCPUs (AMD EPYC).", "r²SCAN+rVV10 single points of the free atom in our DFT code, from 2 starts of its spin, with searches for lower electronic states (1 atoms): 123 s on 8 vCPUs (AMD EPYC).", "rev-vdW-DF2 single points of the free atom in our DFT code, from 2 starts of its spin, with searches for lower electronic states (1 atoms): 105 s on 8 vCPUs (Intel Xeon).", "RPBE single points of the free atom in our DFT code, from 2 starts of its spin, with searches for lower electronic states (1 atoms): 50 s on 8 vCPUs (AMD EPYC).", "HSE06+rVV10 single points of the free atom in our DFT code, from 2 starts of its spin, with searches for lower electronic states (1 atoms): 210 s on 8 vCPUs (AMD EPYC).", "HSE06+rVV10 single point in our DFT code, started from r²SCAN+rVV10's, with searches for lower electronic states (71 atoms): 28 s on one H200.", "r²SCAN+rVV10 relaxation of the solid metal in our DFT code (2 atoms): 12 s on 8 vCPUs (AMD EPYC)."]}